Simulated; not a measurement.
{"property": "hyperfine couplings of a paramagnetic defect, as ESR and ENDOR would see them", "host": "θ-Al₂O₃", "formula": "Al2O3", "defect": "Mg on a site of Al next to Si on a site of Al", "symbol": "Mg_Al–Si_Al", "charge": 1, "spin_S": "1/2", "lies_on": "site 1 of Al's 2 kinds (4 O at a mean 1.77 Å in the crystal) and site 2 of Al's 2 kinds (6 O at a mean 1.93 Å in the crystal)", "method": "Every coupling is calculated by DFT, and not measured, in the plane-wave PAW program VASP 6.6.1 (a patched build), with the tensors as in Szász, Hornos, Marsman and Gali (Phys. Rev. B 88, 075202). Each is under its method's name: the screened hybrid HSE06; DD-PBE0, an unscreened hybrid with a share of 1/ε∞ = 0.332 of exact exchange (with ε∞ from r²SCAN in our DFT code); the meta-GGA r²SCAN; or the GGA PBEsol. With less exact exchange a trapped carrier tends to spread further. The cell has 190 sites, on r²SCAN's lattice from our DFT code, with the Γ point alone, a cutoff of 405 eV and the PAW files Al_GW, Mg_pv, O and Si_GW. The starting structure and the spin came from an earlier search over sites, shapes and spins, in r²SCAN and HSE06 in our DFT code. HSE06 relaxed it at that spin, aiming at forces under 0.05 eV/Å. Each method was then made self-consistent at that one structure and spin, from HSE06's orbitals. The contact term includes VASP's perturbative term for the core's polarisation at O, which VASP finds with a GGA's potential in every method. It leaves out the frozen core's polarisation at Al, Mg and Si. The calculation is scalar-relativistic, with no spin–orbit coupling, and so has no g shift and no orbital term. It has no vibrations either. Nuclear spins, moments and abundances are from EasySpin's table, after Stone (IAEA INDC(NDS)-0658 and 0650).", "lab_check": "For nuclei other than transition-metal guests' own, the method passed its check against 73 measured couplings of 45 centres: HSE06's median error in a coupling's size was 7%, with 65 within 30%. DD-PBE0's was 7%, r²SCAN's 10% and PBEsol's 19%. HSE06's median error in 16 measured quadrupole couplings' sizes was 8%, and 58 of 71 centres had the point group of their source's model. Signs weren't checked, and many of the measured values were read from abstracts or from others' tables. Another 8 measured centres have no finished calculation.", "known_error": "In tests in HSE06 on a few centres, the largest coupling of the atom with the most spin changed by up to 7% in a cell twice as large (5 centres, in SiC, AlN, Si₃N₄ and HfO₂), by up to 3% with a higher cutoff and finer grids (9 centres), and by under 1% when relaxed further (10). In the first two of those tests, weaker couplings changed by up to 11% and 6%. All of those were at the Γ point. For five more centres in smaller cells of InGaZnO₄, In₂O₃ and ZnO, three of them at a mean-value point, the higher cutoff and finer grids changed none by over 4%. In narrower gaps the spin reaches further, and the errors are larger: for Se⁺ in Si, in PBEsol, 512 sites on a mesh changed the nearest Si's coupling by about 20%, and a weaker one by over a factor of two. Each PAW file was tested on a few small radicals or free ions, against all-electron X2C in PySCF in the same functional, with the coupling's operator by our own code. Each isotope below has VASP's error in a for the worst test with s-like spin, and for the worst with pure p or d spin, whose a comes from polarisation alone, where there was such a test. Those errors are percentages of the all-electron HSE06 value, and a positive one lies on the side away from zero. With p or d spin, much of r²SCAN's and PBEsol's difference from HSE06 in a is this error in the core's treatment, so b and the atoms' spins compare the functionals more fairly. The field gradients weren't tested in that way. Quadrupole couplings of B, Zn, Ga, Ge and In may be somewhat off. Searching 61 defects again, with three times the random moves, found a lower state at 7 of their 183 stable charges (4%).", "definitions": "Couplings are for H = S·A·I, with the state's whole spin S, and include the sign of the isotope's magnetic moment. The isotropic part a is the contact term. The axial part b is half of the dipolar principal value of largest size, so an axial tensor has a + 2b along its axis and a − b across it. At g = 2, 28.0 MHz splits a line by 1 mT. Vzz is the electric field gradient's principal value of largest size, and η is |Vxx − Vyy|/|Vzz|. In the methods other than HSE06, b and Vzz are from the principal values whose axes lie nearest to HSE06's. An atom's spin is the net spin, in electrons, of all the space that is nearer to it than to any other atom, so a vacancy's is shared among its neighbours. The parts by angular momentum are those within its PAW sphere, which misses much of a diffuse orbital and can take in some of a neighbour's. Places are in Å from the defect's middle. They and the axes are in the Cartesian frame of the primitive cell below. A small v is a vacancy.", "notes": ["DD-PBE0 gathers the spin more tightly, and has a force of 0.3 eV/Å at this structure. In a host that screens so weakly HSE06 can still spread a hole too far.", "The quadrupole coupling of Al may be somewhat too small, through its PAW file."], "structure_in_HSE06": {"in_words": "One Mg lies on a 6-fold site of Al, with 6 O at 1.98 to 2.12 Å. One Si lies on a 4-fold site of Al, with 4 O at 1.62 to 1.67 Å. Those two atoms are 3.20 Å apart.", "atoms_as_element_x_y_z_spin": ["Mg -1.40 0.70 -0.35 0.00", "Si 1.40 -0.70 0.35 0.00", "O 0.58 0.68 0.11 0.01", "O 0.52 -2.06 0.07 0.00", "O 1.79 -0.71 1.95 0.00", "O 2.60 -0.71 -0.81 0.00", "O -1.76 -0.81 0.89 0.00", "O -3.32 0.78 -0.96 0.01", "O -1.27 -0.81 -1.71 0.00", "O -1.26 2.32 -1.67 0.00", "O -1.68 2.35 0.94 0.80"]}, "spin_on_all_atoms_by_element": {"HSE06": {"Al": -0.01, "Mg": 0.0, "O": 1.02, "Si": 0.0}, "DD-PBE0": {"Al": -0.01, "Mg": 0.0, "O": 1.02, "Si": 0.0}, "r²SCAN": {"Al": -0.02, "Mg": 0.0, "O": 1.02, "Si": 0.0}, "PBEsol": {"Al": -0.01, "Mg": 0.0, "O": 1.01, "Si": 0.0}}, "isotopes": {"²⁵Mg": {"I": "5/2", "γ/2π_MHz/T": -2.608, "Q_barn": 0.199, "natural_abundance_percent": 10.0, "tests_on_radicals": {"with s-like spin": {"all_electron_a_in_HSE06_MHz": -177, "VASP's_error_percent": {"HSE06": 0, "r²SCAN": -6, "PBEsol": 0}}, "VASP's_error_in_b_in_HSE06_percent": 1}}, "²⁹Si": {"I": "1/2", "γ/2π_MHz/T": -8.465, "natural_abundance_percent": 4.6832, "tests_on_radicals": {"with s-like spin": {"all_electron_a_in_HSE06_MHz": -416, "VASP's_error_percent": {"HSE06": 1, "r²SCAN": -5, "PBEsol": 2}}, "with pure p spin": {"all_electron_a_in_HSE06_MHz": -145, "VASP's_error_percent": {"HSE06": 3, "r²SCAN": -15, "PBEsol": 8}}, "VASP's_error_in_b_in_HSE06_percent": -1}}, "¹⁷O": {"I": "5/2", "γ/2π_MHz/T": -5.774, "Q_barn": -0.0256, "natural_abundance_percent": 0.038, "tests_on_radicals": {"with s-like spin": {"all_electron_a_in_HSE06_MHz": -275, "VASP's_error_percent": {"HSE06": 3, "r²SCAN": 15, "PBEsol": 6}}, "with pure p spin": {"all_electron_a_in_HSE06_MHz": -58.8, "VASP's_error_percent": {"HSE06": 5, "r²SCAN": 69, "PBEsol": 19}}, "VASP's_error_in_b_in_HSE06_percent": 2}}, "²⁷Al": {"I": "5/2", "γ/2π_MHz/T": 11.103, "Q_barn": 0.1466, "natural_abundance_percent": 100.0, "tests_on_radicals": {"with s-like spin": {"all_electron_a_in_HSE06_MHz": 640, "VASP's_error_percent": {"HSE06": -1, "r²SCAN": -5, "PBEsol": 0}}, "with pure p spin": {"all_electron_a_in_HSE06_MHz": -118, "VASP's_error_percent": {"HSE06": 4, "r²SCAN": 11, "PBEsol": -4}}, "VASP's_error_in_b_in_HSE06_percent": 0}}}, "about_the_shells": "No symmetry was imposed on the runs. The approximate point group has those of the crystal's operations that keep the nearby atoms within 0.07 Å (0.2 Å in a flexible network, if its bonds match), and the main spins and their couplings within 15%, in HSE06 or on a mesh if one was run. Spins and tensors are averaged over it, since the supercell and its k-point often have less symmetry than the defect. Where they split like nuclei by more than that, the group found is too low. A shell is the nuclei of one element that lie about as far from the defect's middle and whose principal values match within about 5% of the largest, by symmetry or by chance. Its values are their mean, and its place, neighbours and axis are those of one of them. Only the defect's own atoms, those with the most spin and the most strongly coupled are given, and none that lies nearly as close to the defect's image in the next cell. The values are for one frozen structure, whose spin can be gathered on fewer atoms than ESR finds. A real centre that hops or tunnels between like distortions shows their average, and one on another of the host's sites may differ.", "approximate_point_group": "C1", "shells": [{"nucleus": "²⁵Mg", "count": 1, "role": "the defect's own", "place_Å": "-1.40 0.70 -0.35", "from_the_nearest_atom_with_the_most_spin_Å": 2.12, "neighbours": "6 O at 1.98 to 2.12 Å", "spin_on_each_atom": {"HSE06": -0.003, "DD-PBE0": -0.003, "r²SCAN": -0.003, "PBEsol": -0.002}, "spin_in_its_sphere_in_HSE06": {"s": -0.001, "p": -0.001}, "isotropic_a_MHz": {"HSE06": 1.61, "DD-PBE0": 1.62, "r²SCAN": 1.44, "PBEsol": 1.25}, "axial_b_MHz": {"HSE06": -0.25, "DD-PBE0": -0.27, "r²SCAN": -0.14, "PBEsol": -0.12}, "principal_values_in_HSE06_MHz": [1.86, 1.85, 1.12], "axis_of_b_in_HSE06": "-0.12 0.79 0.60", "quadrupole_coupling_eQVzz/h_MHz": {"HSE06": 5.91, "DD-PBE0": 6.22, "r²SCAN": 4.73, "PBEsol": 3.83}, "η_in_HSE06": 0.57}, {"nucleus": "²⁹Si", "count": 1, "role": "the defect's own", "place_Å": "1.40 -0.70 0.35", "from_the_nearest_atom_with_the_most_spin_Å": 4.38, "neighbours": "4 O at 1.62 to 1.67 Å", "spin_on_each_atom": {"HSE06": 0.0, "DD-PBE0": 0.0, "r²SCAN": 0.0, "PBEsol": 0.0}, "isotropic_a_MHz": {"HSE06": 0.16, "DD-PBE0": 0.09, "r²SCAN": 0.32, "PBEsol": 0.19}, "axial_b_MHz": {"HSE06": -0.22, "DD-PBE0": -0.22, "r²SCAN": -0.17, "PBEsol": -0.14}, "principal_values_in_HSE06_MHz": [0.39, 0.37, -0.27], "axis_of_b_in_HSE06": "-0.60 0.80 0.00"}, {"nucleus": "¹⁷O", "count": 1, "role": "the one with the most spin in HSE06", "place_Å": "-1.68 2.35 0.94", "neighbours": "2 Al at 1.83 to 1.96 Å and 1 Mg at 2.12 Å", "spin_on_each_atom": {"HSE06": 0.8, "DD-PBE0": 0.863, "r²SCAN": 0.585, "PBEsol": 0.437}, "spin_in_its_sphere_in_HSE06": {"s": 0.012, "p": 0.642}, "isotropic_a_MHz": {"HSE06": -50.0, "DD-PBE0": -57.9, "r²SCAN": -71.0, "PBEsol": -19.1}, "core's_part_of_a_in_HSE06_MHz": 101, "axial_b_MHz": {"HSE06": -121, "DD-PBE0": -129, "r²SCAN": -89.3, "PBEsol": -64.5}, "principal_values_in_HSE06_MHz": [-292, 71.1, 70.7], "axis_of_b_in_HSE06": "1.00 0.07 -0.02", "quadrupole_coupling_eQVzz/h_MHz": {"HSE06": -13.8, "DD-PBE0": -15.0, "r²SCAN": -9.33, "PBEsol": -6.04}, "η_in_HSE06": 0.3}, {"nucleus": "¹⁷O", "count": 1, "place_Å": "0.41 3.62 0.06", "from_the_nearest_atom_with_the_most_spin_Å": 2.6, "neighbours": "3 Al at 1.77 to 1.88 Å", "spin_on_each_atom": {"HSE06": 0.068, "DD-PBE0": 0.053, "r²SCAN": 0.081, "PBEsol": 0.079}, "spin_in_its_sphere_in_HSE06": {"s": 0.002, "p": 0.061}, "isotropic_a_MHz": {"HSE06": -13.6, "DD-PBE0": -14.3, "r²SCAN": -15.4, "PBEsol": -8.5}, "core's_part_of_a_in_HSE06_MHz": 9.83, "axial_b_MHz": {"HSE06": -12.2, "DD-PBE0": -9.91, "r²SCAN": -13.8, "PBEsol": -12.7}, "principal_values_in_HSE06_MHz": [-37.9, -1.55, -1.33], "axis_of_b_in_HSE06": "0.65 0.39 -0.65", "quadrupole_coupling_eQVzz/h_MHz": {"HSE06": 3.95, "DD-PBE0": 4.17, "r²SCAN": 3.33, "PBEsol": 3.08}, "η_in_HSE06": 0.3}, {"nucleus": "²⁷Al", "count": 1, "place_Å": "-1.29 2.23 2.72", "from_the_nearest_atom_with_the_most_spin_Å": 1.83, "neighbours": "4 O at 1.73 to 1.83 Å", "spin_on_each_atom": {"HSE06": -0.004, "DD-PBE0": -0.004, "r²SCAN": -0.005, "PBEsol": -0.003}, "spin_in_its_sphere_in_HSE06": {"s": -0.003, "p": -0.005, "d": 0.001}, "isotropic_a_MHz": {"HSE06": -22.8, "DD-PBE0": -23.6, "r²SCAN": -19.8, "PBEsol": -14.9}, "axial_b_MHz": {"HSE06": 1.25, "DD-PBE0": 1.4, "r²SCAN": 0.69, "PBEsol": 0.56}, "principal_values_in_HSE06_MHz": [-24.1, -23.9, -20.3], "axis_of_b_in_HSE06": "0.04 -0.06 1.00", "quadrupole_coupling_eQVzz/h_MHz": {"HSE06": 10.8, "DD-PBE0": 11.3, "r²SCAN": 9.14, "PBEsol": 8.52}, "η_in_HSE06": 0.23}, {"nucleus": "¹⁷O", "count": 1, "place_Å": "-4.11 3.65 2.03", "from_the_nearest_atom_with_the_most_spin_Å": 2.96, "neighbours": "3 Al at 1.76 to 1.89 Å", "spin_on_each_atom": {"HSE06": 0.033, "DD-PBE0": 0.022, "r²SCAN": 0.052, "PBEsol": 0.055}, "spin_in_its_sphere_in_HSE06": {"s": 0.001, "p": 0.03}, "isotropic_a_MHz": {"HSE06": -5.37, "DD-PBE0": -4.96, "r²SCAN": -8.44, "PBEsol": -4.53}, "core's_part_of_a_in_HSE06_MHz": 4.87, "axial_b_MHz": {"HSE06": -6.11, "DD-PBE0": -4.45, "r²SCAN": -8.92, "PBEsol": -8.77}, "principal_values_in_HSE06_MHz": [-17.6, 0.78, 0.7], "axis_of_b_in_HSE06": "0.93 -0.27 -0.25", "quadrupole_coupling_eQVzz/h_MHz": {"HSE06": 2.46, "DD-PBE0": 2.64, "r²SCAN": 1.94, "PBEsol": 1.85}, "η_in_HSE06": 0.26}, {"nucleus": "²⁷Al", "count": 1, "place_Å": "-1.41 3.76 -0.40", "from_the_nearest_atom_with_the_most_spin_Å": 1.96, "neighbours": "6 O at 1.87 to 1.96 Å", "spin_on_each_atom": {"HSE06": -0.006, "DD-PBE0": -0.006, "r²SCAN": -0.006, "PBEsol": -0.004}, "spin_in_its_sphere_in_HSE06": {"s": -0.002, "p": -0.004, "d": -0.002}, "isotropic_a_MHz": {"HSE06": -15.6, "DD-PBE0": -15.8, "r²SCAN": -13.3, "PBEsol": -10.5}, "axial_b_MHz": {"HSE06": 1.06, "DD-PBE0": 1.18, "r²SCAN": 0.64, "PBEsol": 0.49}, "principal_values_in_HSE06_MHz": [-16.7, -16.6, -13.5], "axis_of_b_in_HSE06": "0.22 0.72 -0.66", "quadrupole_coupling_eQVzz/h_MHz": {"HSE06": 4.59, "DD-PBE0": 4.93, "r²SCAN": 3.43, "PBEsol": 2.92}, "η_in_HSE06": 0.38}, {"nucleus": "¹⁷O", "count": 1, "place_Å": "-4.12 0.78 2.02", "from_the_nearest_atom_with_the_most_spin_Å": 3.09, "neighbours": "3 Al at 1.77 to 1.90 Å", "spin_on_each_atom": {"HSE06": 0.022, "DD-PBE0": 0.015, "r²SCAN": 0.042, "PBEsol": 0.048}, "spin_in_its_sphere_in_HSE06": {"s": 0.001, "p": 0.02}, "isotropic_a_MHz": {"HSE06": -3.2, "DD-PBE0": -2.98, "r²SCAN": -6.24, "PBEsol": -3.19}, "core's_part_of_a_in_HSE06_MHz": 3.29, "axial_b_MHz": {"HSE06": -4.18, "DD-PBE0": -3.07, "r²SCAN": -7.25, "PBEsol": -7.72}, "principal_values_in_HSE06_MHz": [-11.6, 1.02, 0.95], "axis_of_b_in_HSE06": "0.93 0.29 -0.24", "quadrupole_coupling_eQVzz/h_MHz": {"HSE06": 2.64, "DD-PBE0": 2.76, "r²SCAN": 2.1, "PBEsol": 1.94}, "η_in_HSE06": 0.32}], "agreement_between_methods": {"about": "Each is against HSE06. The overlap is 1 − Σ|s − s′|/Σ(|s| + |s′|) over all atoms, and is 1 where their spins are the same. The counts and the mean are over the shells above that have a principal value of 5 MHz or more in HSE06, and the mean is of the changes' sizes, in the principal value whose axis lies nearest to that of HSE06's largest.", "DD-PBE0": {"overlap_of_the_atoms'_spins": 0.94, "shells_with_the_same_sign_of_a": "6 of 6", "same_strongest_shell": true, "mean_change_in_the_largest_principal_value_percent": 11}, "r²SCAN": {"overlap_of_the_atoms'_spins": 0.79, "shells_with_the_same_sign_of_a": "6 of 6", "same_strongest_shell": true, "mean_change_in_the_largest_principal_value_percent": 31}, "PBEsol": {"overlap_of_the_atoms'_spins": 0.65, "shells_with_the_same_sign_of_a": "6 of 6", "same_strongest_shell": true, "mean_change_in_the_largest_principal_value_percent": 36}}, "host_crystal": {"space_group": "C2/m", "primitive_cell_Å": ["0.0000 2.9100 0.0000", "-1.3533 0.0000 5.4554", "5.9045 -1.4550 -0.0128"], "supercell_matrix": [[4, -1, 0], [1, -1, -2], [3, 2, 1]], "nearest_image_Å": 12.9}, "run_times": ["a rough start in PBEsol or PBEsol+U, an HSE06 relaxation, and the couplings in HSE06 and then in the three other methods, in VASP (190 atoms): 4,177 s on 16 vCPUs (AMD EPYC)."]}